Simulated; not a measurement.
{"formula": "TiCoNiGa", "space_group": "F-43m", "property": "band gap", "method": {"name": "HSE06, without phonons or spin–orbit coupling", "program": "dft", "known_error": "In our tests HSE06 and r²SCAN disagreed on which magnets are half-metals, as on Co₂MnSi and Co₂FeSi, and we have no test of one spin's gap against measurement."}, "notes": ["HSE06 exaggerates a metal's splitting of the spins, and can make a half-metal of one that really has no such gap, or no moments.", "The remaining notes are on the crystal's structure and ground state.", "r²SCAN can give a metal moments that are too large, or that the real one lacks, and can choose the wrong order."], "values": {"band_gap_eV": 0.0, "gap_of_one_spin_eV": 1.28}, "structure": {"cell": {"a": 5.845}, "sites": [["Ti", "4a", 0, 0, 0], ["Co", "4c", 0.25, 0.25, 0.25], ["Ni", "4d", 0.75, 0.75, 0.75], ["Ga", "4b", 0.5, 0.5, 0.5]], "relaxed_in": "r²SCAN", "starting_structure": "a calculated one from the Open Quantum Materials Database"}, "ground_state": {"method": "r²SCAN", "program": "dft", "energy_above_hull_meV_per_atom": 0, "band_gap_eV": 0.0, "magnetic_order": "ferromagnetic"}, "notes_on_the_results": {"notes": ["It is a half-metal in HSE06: the minority spin has a gap of 1.28 eV, with the Fermi level about 0.7 eV above the gap's lower edge.", "In r²SCAN it is a half-metal too."]}, "run_times": {"this_property": ["HSE06 single point with band energies (4 atoms, 7×7×7 k-mesh, bands at 4 k-points, spin-polarised): 27 s on 16 vCPUs (AMD EPYC).", "HSE06 single point (4 atoms, 7×7×7 k-mesh, spin-polarised): 17 s on 16 vCPUs (AMD EPYC).", "Together these used 12 vCPU-minutes."]}}